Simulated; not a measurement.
{"fragment": "Mo(CH3NCH2)(N(CH3)2)3", "formula": "MoC8H23N4", "face": "Mo(111)", "about": "Part of a network of reactions for the thermal atomic layer deposition of Mo on itself. The slab was cut from the crystal at rev-vdW-DF2's lattice (a = 3.149 Å), and is 9.7 Å thick, with its lowest 50% of atoms held. In rev-vdW-DF2 its surface energy is 8% above that of the lowest face that was tried, (110). In rev-vdW-DF2's tests of this slab with Cl, CO and an adatom, a finer k-mesh than the energies' moved an energy of adsorption by up to 0.03 eV (1.5%), a wider cell (where the site was the same) by 0.010 eV (0.6%), and more held layers by 0.06 eV (3.7%), where the percentages are of those energies' mean size.", "method": "Plane-wave PAW DFT. rev-vdW-DF2 made the structures and vibrations, from starts that learned potentials proposed, and r²SCAN+rVV10, optB88-vdW and RPBE are single points on those structures. optB88-vdW is close kin to rev-vdW-DF2, so their agreement shows little, and RPBE has no dispersion, so it binds large fragments too weakly. A star marks what is adsorbed. Each fragment is alone in its cell on a clean face, where a film that grows is crowded and rough. Energies are electronic, with no zero-point energy unless they say so. The slab is Mo108, with its lowest 54 atoms held, in a cell of 1.55 nm² by 27.5 Å, with a dipole correction. Its k-mesh is 2×2 shifted for structures and 2×2 shifted for energies, which are extrapolated from a Gaussian smearing of 0.2 eV. Each energy had a search for lower electronic states. rev-vdW-DF2's also tested for a magnet, and the other methods have spin only where it found one. Free molecules and solids were relaxed in rev-vdW-DF2 too, in cells and meshes of their own, and each method has one cutoff for them and the slab. Atoms count as bonded within 1.22 times the sum of their covalent radii plus 0.1 Å, and hollows of different stacking aren't told apart. Wavenumbers are with the slab held still, so by the reduced mass the stretch of a bond to one of its atoms is too low, by up to about half where that atom is much the lighter.", "search": "The learned potential PET-MAD relaxed 112 starts, which were made by docking it at random sites. It then tried 96 changes to the lowest. Another learned potential relaxed 144 more starts. DFT relaxed 4 of the proposed structures.", "known_errors": ["Against 9 binding energies of H, O and small molecules on Ru, Rh and Ir, derived from measurements, the mean absolute error was 0.33 eV (29% of the mean size) in rev-vdW-DF2, 0.49 (43%) in r²SCAN+rVV10, 0.33 (29%) in optB88-vdW and 0.29 (25%) in RPBE. In rev-vdW-DF2, all of them were too strong. RPBE's error is mostly that of NH₃ and two alkanes, which it binds too weakly or not at all. In rev-vdW-DF2, 7 differences between them of over 0.2 eV (0.61 on average) were 25% off, and 100% had the right sign. So rev-vdW-DF2 missed our pass mark (0.2 eV and 25%, with differences under 50% off and 85% right in sign). Trends between faces are barely tested. No measured case had a halogen, a precursor or a large ligand, or was on Mo or a compound.", "In all 26 whole reactions that were checked against tabulated enthalpies (of metal halides, carbonyls and RuO₄), all four methods put the way from the gaseous precursor to the film too far uphill, by a mean 1.6 to 1.9 eV a molecule (47% to 57% of the mean size). Their spread doesn't show this error, and how it's shared among the steps is unknown.", "A random 75 early fragments were searched again, about three times as hard and from another seed. In rev-vdW-DF2 that found a state over 0.1 eV lower (3% of a mean formation energy) in 6 of them, by at most 0.8 eV. The larger ones among them had had about 50 to 65 starts on PET-MAD, where later ones have 112."], "first_starts_that_became_something_else_on_PET-MAD": {"Mo(CH3NCH2)(N(CH3)2)2* + N(CH3)2*": 22, "Mo(N(CH3)2)3* + CH3NCH2*": 12, "Mo(N(CH3)2)2* + N(CH3)2* + CH3NCH2*": 2, "Mo(N(CH3)2)3(CH3NC)* + 2 H*": 1}, "formation_energy_eV": {"reaction": "Mo(solid) + 8 CH4(g) + 4 NH3(g) → Mo(CH3NCH2)(N(CH3)2)3* + 10.5 H2(g)", "rev-vdW-DF2": 5.12, "r²SCAN+rVV10": 5.69, "optB88-vdW": 4.86, "RPBE": 10.21, "range": "5.35 eV, 83% of their mean size (0.83 eV without RPBE)", "signs": "agree"}, "in_rev-vdW-DF2": {"bonded": "Mo to 7 Mo; C to 2 Mo; H to 1 Mo; N to 1 Mo (×3); C to 1 Mo (×2)", "bonds_to_the_slab_Å": {"Mo1–Mo(s)": [2.84, 2.85, 2.89, 2.93, 3.27, 3.31, 3.36], "C2–Mo(s)": [2.23, 2.36], "H3–Mo(s)": [2.14], "N5–Mo(s)": [2.11], "C10–Mo(s)": [2.56], "N14–Mo(s)": [2.08], "N23–Mo(s)": [2.18], "C24–Mo(s)": [2.56]}, "own_bonds_Å": {"Mo1–N5": 2.35, "C2–N5": 1.47, "N5–C6": 1.48, "Mo1–N14": 2.33, "C10–N14": 1.47, "N14–C15": 1.46, "Mo1–N23": 2.29, "C19–N23": 1.47, "N23–C24": 1.47, "Mo1–N32": 2.04, "C28–N32": 1.45, "N32–C33": 1.45}, "bader_charge_e": -1.24, "bader_charges_e": {"Mo1": 1.11, "C2": -0.09, "N5": -1.06, "C6": 0.29, "C10": 0.25, "N14": -1.08, "C15": 0.33, "C19": 0.32, "N23": -1.07, "C24": 0.24, "C28": 0.34, "N32": -1.02, "C33": 0.33}, "work_function_eV": {"clean": 4.27, "with_it": 3.5}, "d_band_centre_of_the_bonded_atoms_when_clean_eV": -0.16, "largest_move_of_a_slab_atom_Å": 0.27, "wavenumbers_cm-1": "58 73 84 105 114 121 130 136 149 159 176 181 194 203 207 227 235 240 252 262 269 277 290 291 311 324 335 338 351 368 380 408 436 450 492 506 508 577 594 850 867 870 925 1010 1016 1018 1019 1027 1048 1052 1053 1080 1084 1092 1094 1101 1121 1125 1131 1173 1175 1200 1257 1346 1352 1355 1358 1375 1380 1388 1390 1397 1404 1405 1409 1418 1423 1428 1429 1439 1446 1451 1462 1472 1485 2540 2639 2680 2818 2828 2841 2854 2866 2881 2888 2893 2907 2918 2924 2942 2948 2952 2958 2961 2988 3014 3019 3094", "structure_Å": "Mo1 0.00 0.00 1.44; C2 -0.31 3.30 1.43; H3 -1.02 4.17 1.63; H4 0.56 3.45 2.08; N5 -1.07 2.07 1.70; C6 -2.05 2.26 2.79; H7 -2.45 3.28 2.75; H8 -2.90 1.57 2.68; H9 -1.61 2.08 3.79; C10 -0.11 -3.03 2.61; H11 0.32 -4.03 2.72; H12 -1.06 -3.12 2.00; H13 -0.46 -2.67 3.59; N14 0.84 -2.11 1.96; C15 2.18 -2.41 2.44; H16 2.31 -2.13 3.51; H17 2.41 -3.48 2.32; H18 2.92 -1.84 1.85; C19 1.52 2.02 3.52; H20 1.84 1.53 4.46; H21 0.46 2.26 3.62; H22 2.11 2.95 3.42; N23 1.77 1.10 2.39; C24 3.14 0.62 2.58; H25 3.81 1.45 2.90; H26 3.22 -0.19 3.32; H27 3.59 0.19 1.63; C28 -0.32 -0.41 4.48; H29 0.77 -0.43 4.37; H30 -0.60 0.47 5.10; H31 -0.62 -1.30 5.07; N32 -0.98 -0.39 3.18; C33 -2.38 -0.75 3.33; H34 -2.89 -0.14 4.10; H35 -2.49 -1.81 3.65; H36 -2.92 -0.64 2.38; Mo(s) 0.03 0.04 -1.49; Mo(s) -2.19 -1.24 -0.65; Mo(s) 2.22 -1.21 -0.70; Mo(s) 0.08 2.61 -0.66; Mo(s) 2.25 1.27 0.26; Mo(s) 0.00 -2.52 0.11; Mo(s) -2.20 1.29 0.10; Mo(s) -0.04 5.17 0.02"}, "doubts": ["Some of these results are doubtful; see the notes after them."], "notes_on_the_results": {"doubts": ["In DFT 1 of its 4 starts didn't stay whole, and the lowest of those became Mo(N(CH3)2)2* + N(CH3)2* + CH3NCH2*, so this minimum may be a high and short-lived one, whose energy is no guide to how strongly the face binds it."]}, "run_times": ["a search for a fragment's poses with the learned potential PET-MAD (144 atoms): 2,312 s on 16 vCPUs (Intel Xeon).", "relaxations with a learned potential, and not DFT (144 atoms): 47 s on one shared H100.", "rev-vdW-DF2 relaxation of a slab, 5 runs (108 to 144 atoms): 110 to 2,562 s each on 16 vCPUs (AMD EPYC, Intel Xeon).", "rev-vdW-DF2 single point on a slab, with a search for lower electronic states, 3 runs (108 to 144 atoms): 54 to 1,224 s each on 16 vCPUs (AMD EPYC, Intel Xeon).", "r²SCAN+rVV10 single point on a slab, with a search for lower electronic states, 2 runs (108 to 144 atoms): 311 to 330 s each on 16 vCPUs (AMD EPYC, Intel Xeon).", "optB88-vdW single point on a slab, with a search for lower electronic states, 2 runs (108 to 144 atoms): 64 to 79 s each on 16 vCPUs (AMD EPYC).", "RPBE single point on a slab, with a search for lower electronic states, 2 runs (108 to 144 atoms): 70 to 91 s each on 16 vCPUs (AMD EPYC, Intel Xeon).", "rev-vdW-DF2 force constants of an adsorbate by finite differences in the DFT code, 6 runs (144 atoms): 1,321 to 3,220 s each on 16 vCPUs (AMD EPYC, Intel Xeon)."]}